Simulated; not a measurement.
{"formula": "Ti3AlC4", "space_group": "Pm-3m", "property": "shifts of the vibrations at Γ with pressure", "method": {"name": "harmonic modes at Γ, from force constants by perturbation theory in r²SCAN, in cells with 2% less and more volume, with the shape and atoms relaxed", "program": "Our DFT code, with our own scripts for the modes and their slopes", "known_error": "In our only test on a metal, Sb, the slope was nearly twice the measured one, while in 14 insulators without moments, half of 62 measured slopes, all under 10 cm⁻¹ per GPa, were met within 0.4."}, "notes": ["A Grüneisen parameter is −d ln ν/d ln V, and a slope is that times the frequency over the bulk modulus, both at zero pressure and 0 K.", "In our tests, two codes' Grüneisen parameters differed by up to 0.15 for lines above 170 cm⁻¹, and mostly by up to 0.4 for those from 90 to 150, and none under 90 was compared.", "The k-points can move a metal's low modes far: in our tests a denser mesh raised one by half in one metal, and made a large imaginary one real in another."], "caution": "Some of these results are doubtful; see the notes after them.", "values": {"highest_mode_slope_cm-1_per_GPa": 3.3, "highest_mode_gruneisen_parameter": 1.33, "least_gruneisen_parameter_of_modes_from_50_cm-1": 1.2, "modes": [{"frequency_cm-1": 242, "symmetry": "T2u", "allowed_in": "neither Raman nor infrared", "gruneisen_parameter": 1.76, "slope_cm-1_per_GPa": 1.8, "kinetic_energy_and_motion": "Ti 100%"}, {"frequency_cm-1": 278, "symmetry": "T1u", "allowed_in": "infrared", "gruneisen_parameter": 1.2, "slope_cm-1_per_GPa": 1.4, "kinetic_energy_and_motion": "Al 68%, Ti 22%"}, {"frequency_cm-1": 356, "symmetry": "T1u", "allowed_in": "infrared", "gruneisen_parameter": 1.74, "slope_cm-1_per_GPa": 2.5, "kinetic_energy_and_motion": "Ti 95%"}, {"frequency_cm-1": 451, "symmetry": "T1u", "allowed_in": "infrared", "gruneisen_parameter": 2.14, "slope_cm-1_per_GPa": 4.0, "kinetic_energy_and_motion": "C 71%, Al 15%; stretches Ti–C"}, {"frequency_cm-1": 508, "symmetry": "T2u", "allowed_in": "neither Raman nor infrared", "gruneisen_parameter": 1.7, "slope_cm-1_per_GPa": 3.5, "kinetic_energy_and_motion": "C 100%; stretches Ti–C"}, {"frequency_cm-1": 541, "symmetry": "T1u", "allowed_in": "infrared", "gruneisen_parameter": 1.63, "slope_cm-1_per_GPa": 3.6, "kinetic_energy_and_motion": "C 94%"}, {"frequency_cm-1": 614, "symmetry": "T1u", "allowed_in": "infrared", "gruneisen_parameter": 1.33, "slope_cm-1_per_GPa": 3.3, "kinetic_energy_and_motion": "C 99%; stretches Ti–C"}], "bulk_modulus_GPa": 245}, "structure": {"cell": {"a": 4.314}, "sites": [["Ti", "3c", 0, 0.5, 0.5], ["Al", "1a", 0, 0, 0], ["C", "1b", 0.5, 0.5, 0.5], ["C", "3d", 0.5, 0, 0]], "relaxed_in": "r²SCAN", "starting_structure": "an ordered model of a disordered alloy, made by putting other elements into a structure from the Materials Project or the Crystallography Open Database and relaxing it with the learned potential PET-OMat"}, "ground_state": {"method": "r²SCAN", "program": "our DFT code", "energy_above_hull_meV_per_atom": 233, "magnetic_order": "none"}, "repeats": [{"of": "the vibrations' shifts with pressure", "report": ["The three cells' force constants were calculated again, by displacements in VASP with r²SCAN, which gives a Grüneisen parameter of 1.22 at 278 cm⁻¹ and 1.36 at 614 cm⁻¹. The strained cells and the bulk modulus are the first calculation's, and weren't repeated."]}], "notes_on_the_results": {"notes": ["If it's really a metal, free electrons largely hide the infrared lines.", "A separate calculation of its harmonic spectrum, by frozen waves, found no imaginary mode at its own wavevectors."]}, "run_times": {"this_property": ["Our DFT code, r²SCAN relaxation in a fixed cell, 3 runs (8 atoms, 1,024 k-points, 1 step): 6 to 7 s each on 4 vCPUs (AMD EPYC), summing to 19 s.", "Our DFT code, r²SCAN DFPT Γ-point phonons with their ground state, 3 runs (8 atoms, 1,024 k-points): 53 to 82 s each on 16 vCPUs (AMD EPYC), summing to 3.6 min.", "Together these used 58 vCPU-minutes."]}}